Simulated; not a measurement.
{"material": "amorphous SiO₂/largely crystalline HfO₂ with an oxide layer of 75% Be and 25% Tb", "family": "dipole layers between amorphous silica and largely crystalline hafnia", "design": {"dopant": "Be", "codopant": "Tb", "share": 25}, "added_cations_1e14_per_cm2": {"Be": 5.44, "Tb": 1.81}, "method": "Learned potentials made this structure. NEP89 quenched the two films, and PET-MAD relaxed them, and then, with every mass set to 25 u, melted the middle of the stack at 5000 K, held it at 3200 K for 4.5 ps, cooled it to 1400 K in 9 ps and then to 100 K, and relaxed it. r²SCAN in our DFT code at 500 eV (PAW, Γ point, dipole correction) then relaxed it for up to 12 steps, towards 0.12 eV/Å. Atoms tagged 0 stayed where the potentials put them, and those tagged 2 moved as one body. The undoped stacks' and crystalline oxides' values were calculated beforehand in our DFT code, with the same PAW files. A threshold shift is the vacuum step of a blank, which is the same stack with a layer of HfO₂, less this stack's. The learned potential is poor for open 4f shells, so it melted Y in place of Tb, and only the DFT relaxation tells the two apart. There Tb is trivalent, with its 4f electrons held in the core, so their levels are left out of the gap.", "check_against_measurements": "This method missed its check: for six elements, differences between mean shifts were 0.32 V off, where 0.25 was allowed and predicting no change gives 0.44. That supports a large change's direction, and not its size. The other quantities are unchecked. No measured shift was compared for Be. No measured shift was compared for Tb.", "limits": "There is no silicon channel, gate metal or fixed charge, and the layer was put at the interface by hand. The potentials have no explicit long-range electrostatics. PET-MAD's energies favour large dipoles more than r²SCAN's do, so it probably exaggerates differences between layers. The slab's free faces can set its gap. The melt's height is fixed by an assumed volume for each oxide, which the added thickness mostly repeats.", "note": "This is one small glass. Its step scatters from glass to glass by 0.6 to 1.2 V, depending on the layer, so only the mean of many is a prediction. A state's shares are as our DFT code divides it among the atoms, and another division would give other shares.", "caution": "Some of these results are doubtful; see the notes after them.", "zero_of_the_shifts": "The blank only adds HfO₂ to HfO₂, which should shift nothing, yet its vacuum step lies 0.26 ± 0.05 V from that of the stack with no layer, for an unknown cause. So the zero of these shifts is unsure by about that much, and those from the blank were mostly more negative than the measured ones. This layer's mean shift is negative from the blank and positive from the stack with no layer, so the calculation doesn't show which way it moves a threshold.", "threshold_shift_of_all_cells_V": {"mean": -0.131, "standard_error": 0.073, "cells": 128, "mean_from_the_stack_with_no_layer": 0.133}, "r2SCAN": {"vacuum_step_hafnia_less_silica_eV": -0.387, "slab_gap_eV": 3.913, "highest_filled_state_shares": {"Si": 0.0, "O": 0.96, "Hf": 0.04, "Be": 0.0, "Tb": 0.0}, "lowest_empty_state_shares": {"Si": 0.02, "O": 0.45, "Hf": 0.5, "Be": 0.02, "Tb": 0.01}, "threshold_shift_V": -1.218, "largest_force_left_eV_per_angstrom": 0.082, "dopants": {"Be": {"effective_coordination_number": 2.93, "oxygen_bond_angstrom": 1.555, "share_of_its_oxygens_on_Si": 0.33, "share_of_its_oxygens_on_Hf": 0.8}, "Tb": {"effective_coordination_number": 4.46, "oxygen_bond_angstrom": 2.252, "share_of_its_oxygens_on_Si": 0.67, "share_of_its_oxygens_on_Hf": 0.56}}, "Si_O_Si_bridges": 42, "oxygens_on_one_Si": 12, "O_O_bonds": 0}, "structure_from_the_learned_potentials": {"cell_angstrom": [10.5, 10.5, 28.0], "elements": "Si Si O O Si O O Si O Si Si Si O O O O Si Si O O O O Si O O O O O Si O Si O O O O O Si O Si O Si O O O O O O O O O Si O Si Si Si Si O Si O O O O O Si Si O O O O O O Si O Hf O Hf O O O O O O O O O Hf O Hf Hf O O O O O O Hf Hf O Hf Hf O O O O O O Hf Hf O Hf Hf Hf O O Hf O Hf O O Hf O Hf O O Hf Hf O Hf O O O O O O Hf O O O O Hf O Hf O O O Be O O O O O O Tb O Tb Be Be Be Be Be O", "tags": "01100001000110100010110101011010010101101011100000010111000111101101010122212111112121121221121211112112222111212221222222221211222111221122111111111111111111111", "positions_angstrom": [[4.136, 7.156, 6.281], [6.0, 0.067, 13.356], [7.958, 2.844, 11.101], [8.192, 3.64, 8.6], [0.783, 10.255, 5.933], [3.46, 0.611, 8.966], [5.888, 6.121, 8.5], [4.35, 6.43, 11.634], [10.328, 5.417, 7.878], [1.398, 2.364, 6.427], [1.23, 7.497, 5.852], [6.805, 7.892, 12.29], [9.508, 9.751, 11.619], [1.045, 3.868, 6.003], [2.78, 2.81, 10.144], [9.166, 0.664, 8.798], [3.33, 0.616, 7.358], [4.938, 7.411, 8.897], [5.906, 6.555, 12.195], [4.761, 0.127, 6.819], [6.172, 3.741, 12.722], [2.707, 3.464, 13.846], [5.347, 4.935, 7.478], [3.06, 0.756, 11.743], [4.253, 4.158, 8.387], [7.939, 7.783, 13.484], [7.31, 9.97, 7.034], [1.096, 6.243, 9.941], [9.257, 8.359, 10.883], [4.71, 5.647, 6.162], [8.892, 3.638, 10.043], [0.608, 2.029, 7.808], [0.932, 1.259, 5.298], [1.126, 0.638, 10.003], [3.703, 7.352, 7.84], [4.082, 4.961, 10.981], [5.804, 9.42, 7.103], [5.386, 2.786, 10.375], [1.129, 3.715, 13.312], [8.168, 1.87, 6.653], [0.023, 1.455, 9.183], [9.794, 10.191, 6.53], [8.109, 2.776, 14.323], [6.554, 1.138, 12.208], [10.09, 7.623, 14.746], [0.265, 6.257, 5.409], [1.03, 7.616, 7.482], [5.348, 8.243, 6.035], [2.071, 10.156, 6.952], [5.714, 8.797, 8.606], [7.937, 3.423, 7.026], [10.218, 2.742, 10.097], [8.584, 0.428, 7.277], [2.645, 1.176, 10.246], [4.102, 3.731, 9.953], [0.194, 5.741, 11.187], [6.418, 3.913, 6.849], [10.377, 4.962, 6.316], [2.784, 7.264, 5.425], [4.348, 7.457, 10.372], [10.045, 7.124, 11.926], [9.303, 5.08, 10.634], [0.757, 2.123, 13.061], [0.256, 6.779, 8.647], [6.428, 2.642, 11.581], [5.785, 9.13, 12.616], [2.973, 2.084, 6.728], [9.742, 7.864, 9.392], [0.846, 8.879, 5.082], [1.079, 4.719, 12.029], [8.918, 4.305, 6.071], [6.84, 3.788, 14.211], [3.49, 0.338, 22.854], [10.109, 7.335, 21.39], [5.976, 2.086, 21.09], [0.991, 7.277, 16.327], [5.973, 5.585, 21.097], [1.829, 9.13, 17.087], [9.959, 3.764, 19.176], [10.034, 0.372, 19.199], [7.388, 5.605, 18.083], [6.998, 8.518, 18.688], [0.724, 9.084, 21.098], [5.48, 1.507, 17.204], [0.722, 5.586, 21.103], [6.002, 10.171, 17.763], [9.835, 7.412, 19.322], [2.196, 2.086, 22.482], [8.543, 8.99, 15.45], [8.738, 3.834, 22.859], [8.699, 2.091, 20.894], [9.827, 0.068, 14.871], [2.253, 0.892, 18.555], [3.452, 2.093, 20.898], [4.538, 7.246, 19.262], [10.109, 3.836, 21.387], [3.838, 2.141, 18.585], [5.557, 3.421, 15.14], [3.756, 4.751, 15.525], [0.632, 2.07, 18.587], [5.974, 9.085, 21.095], [4.492, 5.572, 17.263], [2.144, 3.58, 18.73], [3.45, 9.084, 20.901], [3.487, 3.835, 22.856], [8.696, 5.585, 20.902], [2.195, 5.584, 22.487], [3.099, 8.789, 18.634], [7.92, 10.208, 17.092], [9.203, 5.601, 18.769], [2.195, 9.084, 22.485], [2.811, 1.393, 13.601], [8.738, 0.338, 22.849], [8.736, 7.336, 22.86], [7.444, 9.084, 22.483], [3.616, 2.966, 16.604], [10.112, 0.336, 21.382], [6.297, 3.834, 22.908], [3.447, 5.585, 20.9], [7.446, 2.086, 22.479], [3.486, 7.335, 22.855], [4.862, 0.336, 21.384], [6.299, 0.338, 22.908], [1.047, 3.834, 22.914], [3.219, 5.323, 18.84], [7.444, 5.584, 22.485], [7.661, 8.033, 10.92], [8.972, 9.201, 18.685], [1.049, 0.337, 22.908], [1.046, 7.338, 22.918], [6.296, 7.336, 22.911], [6.888, 7.618, 15.974], [4.78, 0.256, 19.267], [4.613, 8.862, 17.259], [4.858, 3.835, 21.383], [8.698, 9.082, 20.9], [4.676, 3.86, 19.302], [2.106, 7.007, 18.356], [0.724, 2.087, 21.095], [4.859, 7.333, 21.384], [1.927, 0.441, 15.106], [6.002, 6.969, 17.742], [7.31, 10.381, 14.283], [7.367, 5.22, 14.764], [0.13, 4.392, 14.327], [9.451, 7.327, 13.43], [3.291, 6.842, 12.73], [9.762, 8.475, 17.012], [10.139, 5.683, 17.006], [2.529, 8.163, 14.962], [4.815, 6.352, 14.76], [0.105, 2.072, 16.628], [9.077, 0.971, 13.07], [4.67, 0.699, 14.036], [9.408, 3.954, 15.857], [3.525, 7.264, 14.177], [0.429, 0.863, 15.625], [4.998, 2.448, 16.153], [6.404, 6.485, 14.95], [2.306, 9.498, 15.655], [2.103, 5.661, 15.808]]}, "structure_after_r2SCAN": {"cell_angstrom": [10.5, 10.5, 28.0], "elements": "Si Si O O Si O O Si O Si Si Si O O O O Si Si O O O O Si O O O O O Si O Si O O O O O Si O Si O Si O O O O O O O O O Si O Si Si Si Si O Si O O O O O Si Si O O O O O O Si O Hf O Hf O O O O O O O O O Hf O Hf Hf O O O O O O Hf Hf O Hf Hf O O O O O O Hf Hf O Hf Hf Hf O O Hf O Hf O O Hf O Hf O O Hf Hf O Hf O O O O O O Hf O O O O Hf O Hf O O O Be O O O O O O Tb O Tb Be Be Be Be Be O", "tags": "01100001000110100010110101011010010101101011100000010111000111101101010122212111112121121221121211112112222111212221222222221211222111221122111111111111111111111", "positions_angstrom": [[4.136, 7.156, 6.281], [5.9, -0.107, 13.266], [7.862, 2.808, 11.102], [8.192, 3.64, 8.6], [0.783, 10.255, 5.933], [3.46, 0.611, 8.966], [5.888, 6.121, 8.5], [4.288, 6.34, 11.614], [10.328, 5.417, 7.878], [1.398, 2.364, 6.427], [1.23, 7.497, 5.852], [6.732, 7.734, 12.247], [9.383, 9.619, 11.581], [1.045, 3.868, 6.003], [2.73, 2.772, 10.115], [9.166, 0.664, 8.798], [3.33, 0.616, 7.358], [4.938, 7.411, 8.897], [5.816, 6.404, 12.252], [4.761, 0.127, 6.819], [5.952, 3.462, 12.756], [2.545, 3.241, 13.792], [5.347, 4.935, 7.478], [3.032, 0.684, 11.719], [4.253, 4.158, 8.387], [7.874, 7.65, 13.417], [7.31, 9.97, 7.034], [1.075, 6.203, 9.943], [9.178, 8.217, 10.869], [4.71, 5.647, 6.162], [8.834, 3.581, 10.066], [0.608, 2.029, 7.808], [0.932, 1.259, 5.298], [1.106, 0.592, 9.974], [3.703, 7.352, 7.84], [4.052, 4.878, 10.958], [5.804, 9.42, 7.103], [5.334, 2.674, 10.317], [0.979, 3.479, 13.22], [8.168, 1.87, 6.653], [0.019, 1.447, 9.181], [9.794, 10.191, 6.53], [7.915, 2.54, 14.342], [6.496, 0.957, 12.122], [9.917, 7.295, 14.745], [0.265, 6.257, 5.409], [1.03, 7.616, 7.482], [5.348, 8.243, 6.035], [2.071, 10.156, 6.952], [5.714, 8.797, 8.606], [7.937, 3.423, 7.026], [10.173, 2.698, 10.121], [8.584, 0.428, 7.277], [2.616, 1.139, 10.239], [4.076, 3.66, 9.927], [0.173, 5.648, 11.171], [6.418, 3.913, 6.849], [10.377, 4.962, 6.316], [2.784, 7.264, 5.425], [4.37, 7.397, 10.376], [10.007, 7.021, 11.911], [9.262, 5.024, 10.629], [0.644, 1.882, 12.971], [0.256, 6.779, 8.647], [6.34, 2.484, 11.553], [5.706, 8.977, 12.491], [2.973, 2.084, 6.728], [9.706, 7.815, 9.368], [0.846, 8.879, 5.082], [1.012, 4.572, 11.999], [8.918, 4.305, 6.071], [6.63, 3.538, 14.246], [3.085, -0.07, 22.782], [9.705, 6.927, 21.318], [5.571, 1.678, 21.018], [0.708, 6.907, 16.355], [5.569, 5.177, 21.026], [1.516, 8.82, 17.008], [9.58, 3.342, 19.062], [9.669, -0.028, 19.142], [6.99, 5.306, 18.017], [6.616, 8.188, 18.608], [0.32, 8.676, 21.026], [5.236, 1.202, 17.242], [0.318, 5.178, 21.032], [5.674, 9.811, 17.67], [9.42, 6.996, 19.26], [1.792, 1.678, 22.41], [8.318, 8.685, 15.41], [8.334, 3.426, 22.787], [8.295, 1.683, 20.823], [9.67, -0.284, 14.837], [1.923, 0.466, 18.552], [3.048, 1.685, 20.826], [4.184, 6.907, 19.18], [9.705, 3.428, 21.315], [3.498, 1.763, 18.517], [5.377, 3.138, 15.204], [3.471, 4.388, 15.524], [0.302, 1.65, 18.579], [5.57, 8.677, 21.023], [4.179, 5.185, 17.255], [1.799, 3.175, 18.627], [3.046, 8.676, 20.83], [3.083, 3.427, 22.785], [8.292, 5.176, 20.83], [1.791, 5.176, 22.415], [2.784, 8.517, 18.58], [7.616, 9.85, 17.026], [8.786, 5.199, 18.712], [1.791, 8.676, 22.414], [2.683, 1.159, 13.608], [8.334, -0.07, 22.777], [8.332, 6.927, 22.788], [7.04, 8.676, 22.411], [3.332, 2.531, 16.486], [9.708, -0.072, 21.31], [5.893, 3.426, 22.836], [3.042, 5.176, 20.828], [7.042, 1.678, 22.407], [3.082, 6.926, 22.783], [4.458, -0.072, 21.312], [5.895, -0.071, 22.836], [0.642, 3.426, 22.842], [2.83, 4.968, 18.762], [7.04, 5.176, 22.413], [7.599, 7.809, 10.874], [8.604, 8.805, 18.634], [0.645, -0.072, 22.836], [0.642, 6.929, 22.846], [5.892, 6.928, 22.839], [6.561, 7.355, 15.863], [4.386, -0.201, 19.172], [4.272, 8.528, 17.142], [4.454, 3.427, 21.311], [8.294, 8.674, 20.828], [4.281, 3.471, 19.235], [1.758, 6.7, 18.343], [0.32, 1.679, 21.023], [4.455, 6.925, 21.312], [1.78, 0.047, 14.992], [5.62, 6.654, 17.632], [7.172, 10.176, 14.225], [7.1, 5.005, 14.692], [-0.067, 4.096, 14.222], [9.36, 7.142, 13.391], [3.169, 6.757, 12.642], [9.469, 8.118, 16.992], [9.784, 5.348, 16.988], [2.269, 7.714, 14.97], [4.506, 5.996, 14.737], [-0.049, 1.647, 16.574], [8.951, 0.745, 13.078], [4.565, 0.492, 13.963], [9.342, 3.529, 15.856], [3.305, 6.948, 14.142], [0.305, 0.429, 15.608], [4.793, 2.134, 16.166], [6.099, 6.189, 14.88], [2.066, 9.087, 15.582], [1.795, 5.198, 15.971]]}, "notes_on_the_results": {"known_limit": "Where our DFT code holds a lanthanide's 4f shell in the core, it uses pslibrary's PAW files with an added f projector. That projector was set by agreement with VASP, so a repeat in VASP isn't wholly independent. "}, "run_times": ["melt and quench of 2 cells with the learned potential PET-MAD, 64 runs (161 atoms): 2,638 to 6,477 s each on 4 vCPUs (AMD EPYC, Intel Xeon).", "r²SCAN relaxation in our DFT code, 128 runs (161 atoms): 132 to 972 s each on 16 vCPUs (AMD EPYC, Intel Xeon).", "HSE06 single point in our DFT code, 4 runs (161 atoms): 801 to 875 s each on 16 vCPUs (AMD EPYC, Intel Xeon)."]}